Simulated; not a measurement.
{"step": "Ni(CH2CHCH2)(Cp)* → Ni(CH2CHCH)(Cp)* + H*", "covered_by": "CH2CHCH2*, 2 in the cell, or 1.9 a nm²", "abbreviations": {"Cp": "cyclopentadienyl, C5H5"}, "face": "δ-Ni₂Si(100)", "about": "Part of a network of reactions for the thermal atomic layer deposition of Ni2Si on itself. The slab was cut from the crystal at rev-vdW-DF2's lattice (a = 5.016, b = 3.715, c = 7.040 Å), and is 6.9 Å thick, with its lowest 44% of atoms held and Ni outermost. In rev-vdW-DF2 it had the lowest surface energy, by only 1 to 3%, of 57 endings of 9 low-index faces that aren't polar, each in its smallest cell, at chemical potentials midway between those of the film's equilibria with its two neighbouring solids. In rev-vdW-DF2's tests of this slab with Cl, CO and an adatom, a finer k-mesh than the energies' moved an energy of adsorption by up to 0.007 eV (0.5%), a wider cell (where the site was the same) by 0.009 eV (0.7%), and more held layers by 0.07 eV (5.0%), where the percentages are of those energies' mean size. The film is taken to be this form of the crystal, though it may grow in another, or be amorphous.", "method": "Plane-wave PAW DFT in our DFT code. rev-vdW-DF2 made the structures and vibrations, from starts that learned potentials proposed, and r²SCAN+rVV10, optB88-vdW and RPBE are single points on those structures. optB88-vdW is close kin to rev-vdW-DF2, so their agreement shows little. RPBE has no dispersion, so it binds large fragments too weakly, to the slab and to each other. A star marks what is adsorbed. Energies are electronic, with no zero-point energy unless they say so. PET-MAD ran with D3 dispersion. The slab is Ni48Si24, with its lowest 32 atoms held, in a cell of 1.05 nm² by 25 Å, with a dipole correction. Its k-mesh is 2×2 shifted for structures and 3×3 for energies, which are extrapolated from a Gaussian smearing of 0.2 eV. Each energy had a search for lower electronic states. rev-vdW-DF2's also tested for a magnet, and the other methods have spin only where it found one. In a bond or a structure the slab's atoms are marked (s) and the layer's (l), and z is from the slab's highest atom under the layer alone. Atoms count as bonded within 1.22 times the sum of their covalent radii plus 0.1 Å, and hollows of different stacking aren't told apart. Wavenumbers are with the slab held still, so by the reduced mass the stretch of a bond to one of its atoms is too low, by up to about half where that atom is much the lighter. The layer is held still too, so the stretch of a heavy atom's bond to one of its light atoms can be several times too low. The layer's copies are spectators, and whatever the equation names is added to them. Every structure has that same count, which stay whole on the slab but are arranged anew, and its energy is taken against the layer alone, as its own search arranged it, which needn't be the lowest way. What is added can squeeze the spectators into the rest of a small cell, which can cost more than on a wide face at this coverage. Only a metal atom that is added, bare or in a complex, may bond to spectators, and not if one of its ligands is their like. Any other bond to one counts as another species, and so as another step. Whether such a layer would form, or last at a process's temperature, isn't tested here. Each reactant and product is at its lowest found, in a cell of its own with the whole layer. But Ni(CH2CHCH2)(Cp)* was sought by landing the free molecule, so a lower form may lie behind a barrier. A path may pass through such a form, and the values still count from the given one.", "the_layer_alone_in_rev-vdW-DF2": {"copies_by_their_bonds": {"C to 1 Ni (×3)": 2}}, "search": "The learned potential PET-MAD began 18 scans and 40 guesses with the bonds half made, tried tops in 64 further arrangements of the spectators, and refined the lowest. DFT tried 3 of its lowest paths, and a lower one may exist. Moves between sites, of the spectators too, are taken to be faster than the step.", "known_errors": ["Against 15 barriers of small molecules on Ru, Rh, Ir and NiAl, derived from measurements (three are those of functionals that match molecular beams, one of them RPBE), the mean absolute error was 0.41 eV (46% of the mean size) in rev-vdW-DF2, 0.50 (55%) in r²SCAN+rVV10, 0.35 (39%) in optB88-vdW and 0.16 (18%) in RPBE. On average rev-vdW-DF2 put the 7 from the gas 0.56 eV (77%) too low, the 5 splittings on the surface 0.29 eV (31%) too low and the 3 recombinations 0.28 eV (22%) too high. In rev-vdW-DF2, 29 differences between them of over 0.2 eV (0.87 on average) were 58% off, and 86% had the right sign. So rev-vdW-DF2 missed our pass mark (0.2 eV and 25%, with differences under 50% off and 85% right in sign). RPBE met it. Trends between faces are barely tested. No measured case had a halogen, a precursor or a large ligand, or was on Mo or a silicide.", "In all 26 whole reactions that were checked against tabulated enthalpies (of metal halides, carbonyls and RuO₄), all four methods put the way from the gaseous precursor to the film too far uphill, by a mean 1.6 to 1.9 eV a molecule (47% to 57% of the mean size). Their spread doesn't show this error, and how it's shared among the steps is unknown.", "That check is of clean faces. Among spectators only two values were checked, water's binding among O on Ru and CO's barrier to burning among O on Rh (with 0.44 of a layer, against the measured 0.5), and the mean absolute error was 0.18 eV (20% of the mean size) in rev-vdW-DF2, 0.33 (37%) in r²SCAN+rVV10, 0.18 (21%) in optB88-vdW and 0.27 (30%) in RPBE. These are too few for a pass.", "A lower arrangement may exist. A fragment that is no step's reactant has seldom had such a start.", "Of 161 random states and tops on covered faces, a search twice as long from another seed found one lower by over 0.1 eV for 29 (18%), by 1.12 eV at most, and only a higher one for 25. It found one for 1 of the 2 that had none.", "In 14 random cases with no spin in the narrower cells, VASP's r²SCAN+rVV10 gave the saddles' heights over their two ends within 0.008 eV of this program's on average (1.0% of their mean size), and 0.04 eV at worst."], "outcome": "The top is a saddle that was converged on DFT's forces, with a negative curvature along its mode. DFT relaxations from its two sides gave the structures before and after it. Those could stop at 0.05 eV/Å, so either may be a shelf and no true minimum.", "top_above_the_reactants_eV": {"covered": {"rev-vdW-DF2": 0.74, "r²SCAN+rVV10": 0.77, "optB88-vdW": 0.76, "RPBE": 0.63, "range": "0.14 eV, 19% of their mean size (0.03 eV without RPBE)"}, "clean": {"rev-vdW-DF2": 0.45, "r²SCAN+rVV10": 0.44, "optB88-vdW": 0.53, "RPBE": 0.53}}, "top_above_the_free_molecule_eV": {"covered": {"rev-vdW-DF2": -1.29, "r²SCAN+rVV10": -1.54, "optB88-vdW": -1.2, "RPBE": 1.19, "range": "2.73 eV, 209% of their mean size (0.34 eV without RPBE)", "signs": "differ, but only by RPBE's"}, "clean": {"rev-vdW-DF2": -2.8, "r²SCAN+rVV10": -3.12, "optB88-vdW": -2.57, "RPBE": -0.76}}, "rise_of_the_top_from_the_clean_face_eV": {"rev-vdW-DF2": 1.51, "r²SCAN+rVV10": 1.59, "optB88-vdW": 1.37, "RPBE": 1.95, "range": "0.58 eV, 36% of their mean size (0.22 eV without RPBE)", "signs": "agree"}, "entrance": "PET-MAD pressed the molecule through the layer onto the slab and lifted it off in several ways, and DFT relaxed only the highest point of the lowest one or two, with the height of its centre held and springs that keep its bonds from stretching far, which can raise it. A point whose layer then moved by over 0.8 Å is passed over, so the easiest way in may be lower. It lay 5.1 Å from the slab, and at -0.27 eV against the free molecule in rev-vdW-DF2. So no clear barrier over the gas was seen, but the potential may hide one further in. The layer moved by up to 0.4 Å in that relaxation, so a point further in may lie higher.", "rates": {"about": "By transition-state theory, at kT/h over the highest in free energy of the top and the two sides, with no tunnelling, diffusion or count of equivalent paths. Where two fragments meet, a constant is per site, and is to be multiplied by both coverages. The adsorbate's atoms vibrate harmonically on a rigid slab, with imaginary modes and those under 50 cm⁻¹ raised to that, which understates the entropy of what is loosely bound. They leave out the layer's own vibrations and the entropy of its arrangements. The products apart have no energy here, so no rise to them is counted.", "°C": [200, 300, 400], "forward": {"rev-vdW-DF2_zero_point_change_to_the_top_eV": -0.15, "rev-vdW-DF2_prefactor_over_the_top_at_300_°C_per_s": "6.4e+12", "log10_rate_constant_per_s": {"rev-vdW-DF2": [6.4, 7.6, 8.4], "r²SCAN+rVV10": [6.1, 7.4, 8.2], "optB88-vdW": [6.3, 7.5, 8.3], "RPBE": [7.6, 8.6, 9.3], "range": [1.5, 1.2, 1.1], "range_without_RPBE": [0.3, 0.2, 0.2]}}, "from_the_gas": {"about": "Of an ideal gas that is trapped at every collision, and then either leaves or takes this step, on 15 sites a nm². It assumes a free way to where the path begins, which may be a ready hole in the layer, so the real chance may be orders of magnitude lower.", "collisions_per_site_and_s_at_10_Pa": [6300.0, 5700.0, 5300.0], "log10_chance_per_collision_if_the_way_in_is_free": {"rev-vdW-DF2": [0.0, 0.0, 0.0], "r²SCAN+rVV10": [0.0, 0.0, 0.0], "optB88-vdW": [0.0, 0.0, 0.0], "RPBE": [-17.7, -15.6, -14.1], "range": [17.7, 15.6, 14.1], "range_without_RPBE": [0.0, 0.0, 0.0]}}}, "in_rev-vdW-DF2": {"apart": {"Ni(CH2CHCH2)(Cp)*": "Ni to 1 Ni and 2 Si; C to 1 Ni (×5)"}, "along_the_path": {"before": {"eV_against_the_top_on_the_structures_mesh": -0.64, "parting_C2–H3_Å": 1.14, "bonded": "Ni to 4 Ni and 2 Si; C to 2 Ni; C to 1 Ni (×5)"}, "top": {"eV_against_the_top_on_the_structures_mesh": 0.0, "parting_C2–H3_Å": 1.98, "bonded": "Ni to 4 Ni and 2 Si; C to 2 Ni; H to 1 Ni; C to 1 Ni (×4)"}, "after": {"eV_against_the_top_on_the_structures_mesh": 0.0, "parting_C2–H3_Å": 2.13, "bonded": "Ni to 4 Ni and 2 Si; C to 2 Ni; H to 1 Ni; C to 1 Ni (×4)"}}, "at_the_top": {"bonds_to_the_slab_Å": {"Ni1–Si(s)": [2.32, 2.43], "Ni1–Ni(s)": [2.57, 2.66, 2.7, 2.71], "C2–Ni(s)": [1.93, 1.99], "H3–Ni(s)": [1.49], "C10–Ni(s)": [2.16], "C12–Ni(s)": [2.07], "C16–Ni(s)": [2.17], "C18–Ni(s)": [2.11]}, "own_bonds_Å": {"C2–C5": 1.42, "Ni1–C7": 2.04, "C5–C7": 1.43, "C10–C12": 1.42, "Ni1–C14": 2.03, "C12–C14": 1.49, "C14–C16": 1.48, "C10–C18": 1.48, "C16–C18": 1.42}, "bader_charge_e": -0.73, "bader_charges_e": {"Ni1": 0.18, "C2": -0.26, "C5": -0.07, "C7": -0.14, "C10": -0.12, "C12": -0.13, "C14": -0.11, "C16": -0.12, "C18": -0.12}, "work_function_eV": {"the_layer_alone": 4.36, "with_it": 4.06}, "wavenumbers_cm-1": "185i 97 98 126 142 159 171 197 243 245 271 320 327 348 388 409 477 563 588 614 713 731 739 756 763 789 811 861 868 892 912 936 955 964 988 1040 1055 1057 1210 1218 1234 1245 1297 1349 1368 1385 1448 1892 2966 2990 2994 3018 3070 3079 3081 3088 3099", "to_the_nearest_spectators_Å": ["H19–H(l) 1.88", "H9–H(l) 2.07"], "structure_Å": "Ni1 0.00 0.00 0.46; C2 -0.10 -3.30 1.24; H3 -1.72 -4.42 1.43; H4 0.63 -3.99 1.67; C5 -0.09 -2.02 1.87; H6 0.76 -1.83 2.55; C7 -1.11 -1.02 1.83; H8 -1.23 -0.38 2.71; H9 -2.06 -1.35 1.40; C10 2.00 3.13 1.73; H11 2.27 4.16 1.97; C12 0.70 2.58 1.84; H13 -0.18 3.13 2.20; C14 0.81 1.10 1.96; H15 0.30 0.69 2.84; C16 2.26 0.81 1.93; H17 2.66 -0.11 2.35; C18 2.98 2.02 1.79; H19 3.99 2.15 2.17; Ni(s) -0.31 -0.53 -2.03; Ni(s) 1.29 1.31 -1.52; Si(s) 1.90 -0.81 -0.82; Si(s) -0.83 1.81 -0.72; Ni(s) 0.34 -2.45 -0.50; Ni(s) -2.37 0.12 -0.82; Ni(s) -1.35 -4.11 0.03; Ni(s) 0.84 3.36 -0.07; Ni(s) 3.27 0.91 0.01; H(l) 5.18 2.95 0.96; H(l) -3.76 -0.75 2.42"}}, "notes": ["Ni(CH2CHCH2)(Cp)* is bound differently on the clean face (Ni to 3 Ni and 2 Si; C to 2 Ni; C to 1 Ni (×5)), so the two faces' values are of unlike states.", "The two faces' tops are bound in unlike ways, so their difference includes a change of path.", "In RPBE the reactant lies above the free molecule at this structure, so barriers and rates from that state mean little there."], "doubts": ["Some of these results are doubtful; see the notes after them."], "notes_on_the_results": {"doubts": ["Ni(CH2CHCH2)(Cp)* has a ring that lies on the surface, and holds its Ni by only one carbon, so it's well on the way to splitting.", "Ni(CH2CHCH2)(Cp)* on the clean face has a ring that lies on the slab, and holds its Ni by only one carbon, so it's well on the way to splitting."]}, "run_times": ["a search for a fragment's layers with the learned potential PET-MAD (152 atoms): 7,235 s on 16 vCPUs (AMD EPYC).", "anneals by molecular dynamics, and relaxations with a learned potential, and not DFT (88 atoms): 114 s on one shared H100.", "relaxations with a learned potential, and not DFT (88 atoms): 1 s on one shared H100.", "rev-vdW-DF2 relaxation of a slab in our DFT code, 5 runs (88 atoms): 122 to 364 s each on 16 vCPUs (AMD EPYC, Intel Xeon).", "rev-vdW-DF2 single point on a slab in our DFT code, with a search for lower electronic states, 3 runs (88 to 107 atoms): 39 to 364 s each on 16 vCPUs (AMD EPYC, Intel Xeon).", "a search for a fragment's poses with the learned potential PET-MAD (91 atoms): 1,487 s on 16 vCPUs (AMD EPYC).", "a search for a step's saddles with the learned potential PET-MAD, 2 runs (91 to 107 atoms): 1,036 to 1,616 s each on 16 vCPUs (AMD EPYC, Intel Xeon).", "a search for a fragment's poses among spectators with the learned potential PET-MAD (107 atoms): 2,567 s on 16 vCPUs (Intel Xeon).", "rev-vdW-DF2 search for a saddle and its ends in our DFT code, with the learned potential PET-MAD choosing the steps (107 atoms): 1,671 s on 16 vCPUs (Intel Xeon).", "r²SCAN+rVV10 single point on a slab in our DFT code, with a search for lower electronic states, 2 runs (88 to 107 atoms): 153 to 178 s each on 16 vCPUs (AMD EPYC).", "optB88-vdW single point on a slab in our DFT code, with a search for lower electronic states, 2 runs (88 to 107 atoms): 48 to 183 s each on 16 vCPUs (AMD EPYC, Intel Xeon).", "RPBE single point on a slab in our DFT code, with a search for lower electronic states, 2 runs (88 to 107 atoms): 47 to 54 s each on 16 vCPUs (AMD EPYC).", "rev-vdW-DF2 force constants of an adsorbate by finite differences in our DFT code, 4 runs (107 atoms): 351 to 1,343 s each on 16 vCPUs (AMD EPYC, Intel Xeon)."]}